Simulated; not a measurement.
{"formula": "RbNpI4", "space_group": "P-1", "property": "band gap", "method": {"name": "HSE06, without phonons or spin–orbit coupling", "program": "dft", "known_error": "We have no test on such magnets, and in our tests on four magnetic dioxides of actinides HSE06 missed the measured gap by 0.3 eV on average."}, "notes": ["The least direct gap is taken within one spin.", "Spin–orbit coupling, which is left out, splits a partly filled f shell, and may change this gap markedly.", "Coordinates of k are in the reciprocal axes of the conventional cell.", "The remaining notes are on the crystal's structure and ground state.", "A partly filled 5f shell has several states in r²SCAN, and a calculation can end in one that is up to 0.1 eV per atom above the lowest, with another gap and another ranking of the magnetic orders.", "The ground state's moments on neptunium are the spins alone, without the orbital moments that spin–orbit coupling brings. The real moments on neptunium, and their order, may be quite different, or they may vanish.", "r²SCAN puts the filled 5f levels of neptunium too high and the empty ones too low, so the real gap may be much wider than r²SCAN's, as it was by 1.5 to 2 eV in our tests of three dioxides.", "r²SCAN+rVV10 can choose the wrong magnetic order, or give one to a crystal that really has none."], "caution": "The crystal's structure or ground state is in some doubt; see the notes after the results.", "values": {"band_gap_eV": 2.73, "gap_type": "indirect", "valence_top_at": "Γ", "conduction_bottom_at": "zone-boundary point k = (0, 0.5, −0.5)", "least_direct_gap_eV": 2.78, "least_direct_gap_at": "zone-boundary point k = (0, 0, 0.5)", "band_gap_with_spin_orbit_eV": null}, "structure": {"cell": {"a": 4.683, "b": 8.33, "c": 8.59, "alpha": 106.4, "beta": 105.84, "gamma": 105.51}, "sites": [["Rb", "1a", 0, 0, 0], ["Np", "1g", 0, 0.5, 0.5], ["I", "2i", 0.2861, 0.9109, 0.656], ["I", "2i", 0.3735, 0.5067, 0.2412]], "relaxed_in": "r²SCAN+rVV10", "starting_structure": "a calculated one from the Alexandria database"}, "ground_state": {"method": "r²SCAN+rVV10", "program": "dft", "energy_above_hull_meV_per_atom": 87, "band_gap_eV": 1.66, "band_gap_with_spin_orbit_eV": 1.44, "magnetic_order": "ferromagnetic", "kind_of_order_is_decided_in_this_method": false}, "notes_on_the_results": {"notes": ["Both edges belong to the majority spin.", "HSE06 with spin–orbit coupling isn't set up here for magnets. The change that the coupling makes in r²SCAN+rVV10 would leave a gap of 2.51 eV, but what it does to this partly filled shell there needn't hold in HSE06.", "The remaining notes are on the crystal's structure and ground state.", "The magnetic order is undecided, since the lowest states are too close to rank with confidence.", "The gap depends on the order: in r²SCAN+rVV10 and on the same k-points, another state, with opposed spins and no net moment, has a gap that is 0.05 eV wider."]}, "run_times": {"this_property": ["HSE06 single point with band energies, 2 runs (6 atoms, 32 k-points, bands at 5 k-points, spin-polarised): 5.6 to 7.5 min each on 16 vCPUs (Intel Xeon).", "PBEsol+U single point, 2 runs (6 atoms, 12 k-points, spin-polarised): 16 s to 2.3 min each on 4 vCPUs (Intel Xeon).", "PBEsol+U search for the lowest filling of the orbitals (6 atoms, 12 k-points, spin-polarised, light settings): 2.1 min on 4 vCPUs (Intel Xeon).", "Together these used 3.8 vCPU-hours."]}}